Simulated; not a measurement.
{"formula": "KMgAuSe2", "space_group": "Cmme", "property": "band gap", "method": {"name": "HSE06, without phonons or spin–orbit coupling, but for the values that name the coupling", "program": "dft", "known_error": "In our tests on 150 semiconductors to which it gave 1 to 4 eV, HSE06 missed the measured gap by 0.3 eV on average, and was up to about 1 eV too narrow in ionic ones."}, "notes": ["HSE06's band edges were sought on its k-mesh, at points where the ground state's bands lie at or near their edges, and where its own levels pointed to a narrower gap. So a place that symmetry doesn't fix is usually taken from those bands, and is only rough.", "The change that spin–orbit coupling makes to the gap is from HSE06 made self-consistent with it.", "In our tests on 16 gaps under 4 eV, HSE06 with the coupling was 0.2 eV narrower than measured on average, and it can be 1 eV narrower in an ionic crystal.", "Coordinates of k are in the reciprocal axes of the conventional cell."], "values": {"band_gap_eV": 2.85, "gap_type": "indirect", "valence_top_at": "Γ", "conduction_bottom_at": "near k = (0, 0, 0.1)", "least_direct_gap_eV": 2.89, "least_direct_gap_at": "near k = (0, 0, 0.1)", "band_gap_with_spin_orbit_eV": 2.69, "least_direct_gap_with_spin_orbit_eV": 2.74}, "structure": {"cell": {"a": 6.426, "b": 14.112, "c": 5.847}, "sites": [["K", "4g", 0, 0.25, 0.2842], ["Mg", "4a", 0.25, 0, 0], ["Au", "4d", 0, 0, 0.5], ["Se", "8m", 0, 0.1198, 0.7985]], "relaxed_in": "r²SCAN+rVV10", "starting_structure": "a calculated one, made by putting other elements into a structure from the Materials Project or the Crystallography Open Database and relaxing it with the learned potential PET-OMat"}, "ground_state": {"method": "r²SCAN+rVV10", "program": "dft", "energy_above_hull_meV_per_atom": 16, "band_gap_eV": 2.37, "band_gap_with_spin_orbit_eV": 2.18, "magnetic_order": "none"}, "notes_on_the_results": {"notes": ["At their nearest, the two edges' k-points lie 0.11 Å⁻¹ apart."]}, "run_times": {"this_property": ["HSE06 single point with band energies, 2 runs (10 atoms): 13 s (3×3×3 k-mesh, bands at 1 k-point) and 15 s (36 k-points, bands at 4 k-points) on 16 vCPUs.", "HSE06+SOC single point with band energies (10 atoms, 3×3×3 k-mesh, bands at 1 k-point): 37 s on 32 vCPUs (Intel Xeon).", "Together these used 27 vCPU-minutes."]}}